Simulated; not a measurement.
{"formula": "Y3Al5O12", "space_group": "Ia-3d", "property": "a dopant's or impurity's charge states, levels and formation energy", "of": {"defect": "Ti on Y's site"}, "series": ["Guests on Y's site in Y3Al5O12 (Ia-3d)", "Ti on Y's site in different crystals"], "results": {"r²SCAN": {"method": {"name": "r²SCAN supercell at one k-point, searched from several starting structures in PBEsol, corrected for its size, and set against HSE06's band edges, with the energies of the states that are stable or nearly so from a larger supercell of 160 atoms", "program": "VASP 6.6.1 for the supercells and the alignment of the band edges, and our DFT code for the host's permittivities, gap in HSE06 and competing phases, with our own scripts for the search, the relaxations and the size correction", "known_error": "As it's run here, against 45 measured levels of 3d metals on a site (19 in Si or Ge), this method was 0.21 eV off on average, or 17% of the gap (101% at worst), and mostly too high, where guessing mid-gap is 24% off. Any that it didn't find in the gap (8) count as at its edge. That missed our pass mark, since it often mistook the change from one guest to another. As it's run here, 30 levels of 3d metals were 0.19 eV from measured ones on average, or 22% of their mean depth, and mostly too high. Any that it didn't find in the gap (1) count as at its edge. The tests of the method as it's run here weren't blind: the calculation, and our rules for which values count, were refined after results on those cases had been seen, though nothing was fitted to them. With earlier builds and no larger supercell, a blind test passed our mark on 28 levels of Ti to Cu, nearly all in tetrahedral semiconductors, whose depths were 0.18 eV from measured ones on average (21% of the mean depth), though both in gaps of over 3.5 eV were 0.8 eV too high. Formation energies were checked only for 8 interstitial 3d metals in Si, and were 0.43 eV (16%) from measured ones on average, and mostly too low.", "formation_energies": "They are VASP's, all lowered by 0.11 eV, which is our DFT code's difference from it on single points at a charge of +1, each with its own elements. That is because VASP's PAW files here are lighter."}, "values": {"host_band_gap_in_HSE06_eV": 6.25, "stable_charges": [1, 0, -1], "transition_levels": [{"charges": "+1/0", "above_valence_band_eV": 3.3, "below_conduction_band_eV": 2.95}, {"charges": "0/-1", "above_valence_band_eV": 5.01, "below_conduction_band_eV": 1.24}], "formation_energy_with_fermi_level_at_valence_band_top_eV": {"+1": -2.43, "0": 0.87, "-1": 5.88}, "formation_energy_with_fermi_level_in_mid_gap_eV": 0.7, "growth_for_these_energies": {"favours_the_defect": "most", "chemical_potentials_from_elements_at_0_K_eV": {"Ti": -1.02, "Y": -3.17}, "in_equilibrium_with": ["solid Ti₂O₃ from the Materials Project", "solid Al₂O₃ from the Materials Project"]}, "unpaired_electrons": {"+1": 0, "0": 1, "-1": 2}, "capture_of_a_carrier": {"charge_before": 0, "captures": "hole", "zero_phonon_line_eV": 3.3, "relaxation_energy_eV": 0.92, "mean_phonon_energy_meV": 67, "huang_rhys_factor": 13.7, "classical_barrier_to_nonradiative_capture_eV": 1.55, "emission_peak_if_radiative_eV": 2.38, "emission_width_at_300_K_eV": 0.63}}, "bader_charges": {"method": "Bader's partition of r²SCAN's density in our DFT code, on VASP's structures and spins, in units of e. They are usually much smaller than formal charges.", "by_the_cell's_charge": {"+1": {"guest": 2.35, "atom_that_it_replaces": 2.25, "nearest_neighbours": [{"element": "O", "count": 6, "mean_charge": -1.54, "in_the_perfect_crystal": -1.64}]}, "0": {"guest": 2.04, "atom_that_it_replaces": 2.25, "nearest_neighbours": [{"element": "O", "count": 8, "mean_charge": -1.61, "in_the_perfect_crystal": -1.64}]}, "−1": {"guest": 1.6, "atom_that_it_replaces": 2.25, "nearest_neighbours": [{"element": "O", "count": 8, "mean_charge": -1.65, "in_the_perfect_crystal": -1.64}]}}}, "second_code": {"method": "Our DFT code repeated the stable states in r²SCAN as single points on VASP's structures and spins, with its own PAW files and its own energies of the elements. It then searched each for a lower electronic state, with the spin free and the atoms held. The structures, the band edges, any change in a larger supercell and any hydrogen-like estimate are taken from the first calculation, so those aren't checked.", "levels_above_valence_band": {"(+1/0)": {"VASP_eV": 3.3, "dft_eV": 3.32, "difference_as_percent_of_the_gap": 0.2}, "(0/−1)": {"VASP_eV": 5.01, "dft_eV": 5.03, "difference_as_percent_of_the_gap": 0.4}}, "formation_energy_from_the_elements_in_mid_gap": {"VASP_eV": 2.95, "dft_eV": 2.84, "difference_as_percent": -3.7}, "search_by_charge": {"+1": "It found no state more than 0.05 eV lower.", "0": "It found no state more than 0.05 eV lower.", "−1": "It found no state more than 0.05 eV lower."}}, "g0w0": {"method": "Our DFT code ran G₀W₀ from r²SCAN, without spin–orbit coupling, on the host's own cell, with a k-mesh of 2×2×2, and on the defect's closed shells, with the supercell's 80 sites and one k-point. A closed shell's quasiparticle gives the level with the atoms held, and our own code corrects that for the cell's size, taking its charge as a point. VASP's energy of the relaxation that follows is added where an electron leaves, and subtracted where one arrives. A level that takes several electrons at once is the mean of its steps. These levels weren't converged in the cell's size or checked against measurements, and a d or f level can depend strongly on the functional from which G₀W₀ starts.", "host's_gap_eV": 7.38, "levels": {"(+1/0)": {"r²SCAN's_level_as_percent_of_HSE06's_gap": 53, "G₀W₀'s_level_above_its_valence_band_eV": 3.46, "as_percent_of_its_gap": 47, "steps": [{"from_charge": 1, "to_charge": 0, "G₀W₀'s_level_with_the_atoms_held_eV": 4.49, "r²SCAN's_relaxation_energy_eV": 1.06, "change_in_a_larger_supercell_eV": 0.03}]}}}}, "HSE06": {"method": {"name": "HSE06 supercell at one k-point, with the atoms relaxed from where r²SCAN left them after a search in PBEsol, and corrected for its size, with r²SCAN's changes of energy in a larger supercell of 160 atoms", "program": "Our DFT code, after the semilocal runs in VASP 6.6.1, with our own scripts for the search, the relaxations and the size correction", "known_error": "As it's run here, against 45 measured levels of 3d metals on a site (19 in Si or Ge), this method was 0.18 eV off on average, or 16% of the gap (101% at worst), where guessing mid-gap is 24% off. Any that it didn't find in the gap (7) count as at its edge. That missed our pass mark, since it often mistook the change from one guest to another. As it's run here, 30 levels of 3d metals were 0.18 eV from measured ones on average, or 21% of their mean depth. Any that it didn't find in the gap (5) count as at its edge. The tests of the method as it's run here weren't blind: the calculation, and our rules for which values count, were refined after results on those cases had been seen, though nothing was fitted to them."}, "values": {"host_band_gap_eV": 6.28, "stable_charges": [1, 0, -1], "transition_levels": [{"charges": "+1/0", "above_valence_band_eV": 2.95, "below_conduction_band_eV": 3.33}, {"charges": "0/-1", "above_valence_band_eV": 4.95, "below_conduction_band_eV": 1.34}]}}, "DD-RSH-CAM": {"method": {"name": "DD-RSH-CAM supercell at one k-point, with the atoms relaxed from where r²SCAN left them after a search in PBEsol, and corrected for its size, with r²SCAN's changes of energy in a larger supercell of 160 atoms", "program": "Our DFT code, after the semilocal runs in VASP 6.6.1, with our own scripts for the search, the relaxations and the size correction", "known_error": "As it's run here, against 42 measured levels of 3d metals on a site (19 in Si or Ge), this method was 0.23 eV off on average, or 19% of the gap (89% at worst), where guessing mid-gap is 24% off. Any that it didn't find in the gap (7) count as at its edge. That missed our pass mark, since it often mistook the change from one guest to another. It gave no value for 3 more. As it's run here, 27 levels of 3d metals were 0.44 eV from measured ones on average, or 51% of their mean depth. We count that as a miss. Any that it didn't find in the gap (7) count as at its edge. It gave no value for 3 more, which may be the harder ones. The tests of the method as it's run here weren't blind: the calculation, and our rules for which values count, were refined after results on those cases had been seen, though nothing was fitted to them."}, "values": {"host_band_gap_eV": 8.08, "stable_charges": [1, 0, -1], "transition_levels": [{"charges": "+1/0", "above_valence_band_eV": 3.76, "below_conduction_band_eV": 4.32}, {"charges": "0/-1", "above_valence_band_eV": 5.96, "below_conduction_band_eV": 2.12}], "capture_of_a_carrier": {"charge_before": 1, "captures": "electron", "zero_phonon_line_eV": 4.32, "relaxation_energy_eV": 1.37, "mean_phonon_energy_meV": 78, "huang_rhys_factor": null, "classical_barrier_to_nonradiative_capture_eV": 1.6, "emission_peak_if_radiative_eV": 2.95, "emission_width_at_300_K_eV": 0.81}}}}, "formation_energy_from_the_elements_in_mid_gap": {"about": "The guest comes from its element at 0 K, and any atom that it replaces returns to its own, so no compound limits their chemical potentials. The Fermi level is in the middle of HSE06's gap, and each method has its own lowest charge there. The elements have r²SCAN's structures and magnetic orders in each method, but for weak moments and moves worth under 0.05 eV, and any change that r²SCAN found in a larger supercell is added in each. Unless it's noted otherwise, the r²SCAN and rev-vdW-DF2 values are VASP's, shifted by our DFT code's difference from it on single points in r²SCAN. The HSE06 value comes from the same code and supercells as its levels, with no dispersion forces. The rev-vdW-DF2 value comes from single points in VASP on r²SCAN's structures and spins, at each charge within 0.5 eV of the lowest in r²SCAN. HSE06's and rev-vdW-DF2's formation energies haven't been checked against measurements. The charge in mid-gap is +1 in r²SCAN, 0 in HSE06, +1 in rev-vdW-DF2. HSE06's value rests on elemental Ti and Y, and a hybrid is poorly suited to a metal with partly filled d bands.", "r²SCAN": {"program": "VASP, shifted towards our DFT code", "charge": 1, "energy_eV": 2.84}, "HSE06": {"program": "our DFT code", "charge": 0, "energy_eV": 2.68, "by_charge_with_fermi_level_at_valence_band_top_eV": {"+1": -0.28, "0": 2.68, "−1": 7.62}}, "rev-vdW-DF2": {"program": "VASP, shifted towards our DFT code", "charge": 1, "energy_eV": 2.74}, "agreement": {"on_the_sign": "they agree", "spread_eV": 0.16, "spread_as_percent_of_the_mean_size": 6}}, "explaining_quantities": {"about": "These are for the first supercell, and the charges that came out stable, except those whose energy is only an estimate. Each functional relaxes from the last one's structure, and stops once it's predicted to gain under 8 meV more (16 in r²SCAN, after its first step), so distances may be a few hundredths of an Å off its own minimum, or still the last one's. One k-point can split bonds that should be equal, by as much as 6% for a soft centre in a narrow gap, and so a splitting of that size doesn't show a real distortion. A guest's move off its site may be false too. Orbitals are Kohn–Sham ones at the supercell's one k-point, which misses the band edges, and count from that functional's own valence-band top with no correction for the cell's charge, so they aren't transition levels. The nearest atoms needn't all be bonded.", "host_band_edges_on_r²SCAN's_structure_with_the_mean_potentials_aligned": {"r²SCAN": {"valence_band_top_eV": 0.0, "conduction_band_bottom_eV": 5.12}, "HSE06": {"valence_band_top_eV": -0.83, "conduction_band_bottom_eV": 5.42}}, "host_static_permittivity_in_r²SCAN_principal_values": [11.2, 11.2, 11.2], "r²SCAN": {"moments_and_shares": "within VASP's atomic spheres", "nearest_atoms_of_the_replaced_atom_Å": {"O": [2.31, 2.31, 2.31, 2.31, 2.44, 2.44, 2.44, 2.44]}, "by_charge": {"+1": {"no_atom_moved_in_this_functional": true, "nearest_atoms_Å": {"O": [2.08, 2.08, 2.08, 2.08, 2.11, 2.11, 2.75, 2.78]}, "guest_off_its_site_Å": 0.32, "largest_move_of_a_host_atom_Å": 0.29, "the_cell's_moment_μB": 0, "highest_filled_orbital": {"eV": -0.01, "percent_on_the_guest": 0}, "lowest_empty_orbital": {"eV": 2.65, "percent_on_the_guest": 90}}, "0": {"no_atom_moved_in_this_functional": true, "nearest_atoms_Å": {"O": [2.18, 2.18, 2.19, 2.19, 2.39, 2.39, 2.41, 2.41]}, "guest_off_its_site_Å": 0.01, "largest_move_of_a_host_atom_Å": 0.13, "the_cell's_moment_μB": 1, "moment_on_the_guest_μB": 0.92, "highest_filled_orbital": {"eV": 2.81, "percent_on_the_guest": 91}, "lowest_empty_orbital": {"eV": 3.77, "percent_on_the_guest": 89}}, "-1": {"nearest_atoms_Å": {"O": [2.3, 2.3, 2.31, 2.32, 2.45, 2.45, 2.48, 2.49]}, "guest_off_its_site_Å": 0.02, "largest_move_of_a_host_atom_Å": 0.06, "the_cell's_moment_μB": 2, "moment_on_the_guest_μB": 1.66, "highest_filled_orbital": {"eV": 4.39, "percent_on_the_guest": 92}, "lowest_empty_orbital": {"eV": 5.39, "percent_on_the_guest": 1}}}}, "HSE06": {"moments_and_shares": "Hirshfeld's and Voronoi's, in our DFT code", "nearest_atoms_of_the_replaced_atom_Å": {"O": [2.3, 2.3, 2.31, 2.31, 2.44, 2.44, 2.44, 2.44]}, "by_charge": {"+1": {"nearest_atoms_Å": {"O": [2.02, 2.02, 2.06, 2.06, 2.1, 2.1, 2.88, 2.89]}, "guest_off_its_site_Å": 0.41, "largest_move_of_a_host_atom_Å": 0.32, "the_cell's_moment_μB": 0, "highest_filled_orbital": {"eV": 0.04, "percent_on_the_guest": 0}, "lowest_empty_orbital": {"eV": 4.21, "percent_on_the_guest": 80}}, "0": {"nearest_atoms_Å": {"O": [2.17, 2.17, 2.18, 2.18, 2.4, 2.4, 2.42, 2.42]}, "guest_off_its_site_Å": 0.01, "largest_move_of_a_host_atom_Å": 0.13, "the_cell's_moment_μB": 1, "moment_on_the_guest_μB": 0.91, "highest_filled_orbital": {"eV": 2.15, "percent_on_the_guest": 82}, "lowest_empty_orbital": {"eV": 5.48, "percent_on_the_guest": 81}}, "-1": {"nearest_atoms_Å": {"O": [2.3, 2.3, 2.31, 2.31, 2.46, 2.47, 2.49, 2.49]}, "guest_off_its_site_Å": 0.01, "largest_move_of_a_host_atom_Å": 0.05, "the_cell's_moment_μB": 2, "moment_on_the_guest_μB": 1.7, "highest_filled_orbital": {"eV": 4.28, "percent_on_the_guest": 83}, "lowest_empty_orbital": {"eV": 6.59, "percent_on_the_guest": 0}}}}, "DD-RSH-CAM": {"moments_and_shares": "Hirshfeld's and Voronoi's, in our DFT code", "nearest_atoms_of_the_replaced_atom_Å": {"O": [2.3, 2.3, 2.3, 2.3, 2.46, 2.46, 2.46, 2.46]}, "by_charge": {"+1": {"nearest_atoms_Å": {"O": [1.96, 1.96, 2.04, 2.04, 2.1, 2.1], "Al": [2.95, 2.95]}, "guest_off_its_site_Å": 0.52, "largest_move_of_a_host_atom_Å": 0.35, "the_cell's_moment_μB": 0, "highest_filled_orbital": {"eV": 0.09, "percent_on_the_guest": 0}, "lowest_empty_orbital": {"eV": 6.49, "percent_on_the_guest": 79}}, "0": {"nearest_atoms_Å": {"O": [2.16, 2.16, 2.17, 2.17, 2.42, 2.43, 2.44, 2.44]}, "guest_off_its_site_Å": 0.01, "largest_move_of_a_host_atom_Å": 0.14, "the_cell's_moment_μB": 1, "moment_on_the_guest_μB": 0.92, "highest_filled_orbital": {"eV": 1.19, "percent_on_the_guest": 78}, "lowest_empty_orbital": {"eV": 7.77, "percent_on_the_guest": 79}}, "-1": {"nearest_atoms_Å": {"O": [2.3, 2.3, 2.3, 2.31, 2.49, 2.49, 2.51, 2.51]}, "guest_off_its_site_Å": 0.01, "largest_move_of_a_host_atom_Å": 0.05, "the_cell's_moment_μB": 2, "moment_on_the_guest_μB": 1.74, "highest_filled_orbital": {"eV": 3.92, "percent_on_the_guest": 83}, "lowest_empty_orbital": {"eV": 8.4, "percent_on_the_guest": 0}}}}}, "structure": {"host": {"relaxed_in": "r²SCAN", "relaxed_by": "our DFT code", "cell": {"a": 12.01}, "sites": [["Y", "24c", 0.125, 0, 0.25], ["Al", "16a", 0, 0, 0], ["Al", "24d", 0.375, 0, 0.25], ["O", "96h", 0.0307, 0.0504, 0.649]], "starting_structure": "a measured one from the Crystallography Open Database"}, "defect_in_r²SCAN": {"supercell_vectors_Å": [[6.005, 6.005, -6.005], [6.005, 6.005, 6.005], [6.005, -6.005, -6.005]], "the_16_nearest_atoms_from_the_guest_by_charge_Å": {"+1": [["O", 0.29, -0.21, -2.05], ["O", -0.29, -2.05, -0.21], ["O", -1.7, 0.74, -0.96], ["O", 1.69, -0.96, 0.74], ["O", -1.62, -0.33, 1.31], ["O", 1.63, 1.31, -0.33], ["O", -0.31, 2.67, 0.6], ["O", 0.32, 0.59, 2.69], ["Al", -2.93, 0.23, 0.23], ["Al", 2.93, 0.22, 0.23], ["Al", -1.51, 0.21, -2.8], ["Al", 1.52, -2.8, 0.22], ["Al", 1.53, -1.31, -2.76], ["Al", -1.52, -2.77, -1.3], ["Al", 1.44, 3.21, 0.26], ["Al", -1.44, 0.25, 3.22]], "0": [["O", -1.76, -0.55, 1.16], ["O", 1.76, -1.16, 0.55], ["O", -1.76, 0.57, -1.18], ["O", 1.76, 1.18, -0.57], ["O", -0.29, -2.34, -0.4], ["O", 0.29, 0.4, 2.34], ["O", 0.29, -0.39, -2.36], ["O", -0.29, 2.36, 0.39], ["Al", -2.96, 0.01, -0.01], ["Al", 2.96, 0.01, -0.01], ["Al", 1.48, -2.98, -0.02], ["Al", -1.48, 0.02, 2.98], ["Al", -1.47, -0.01, -2.99], ["Al", 1.47, 2.99, 0.01], ["Y", -1.48, -2.97, 1.48], ["Y", 1.48, -1.48, 2.97]], "-1": [["O", 1.86, -1.2, 0.62], ["O", -1.86, -0.62, 1.2], ["O", 1.85, 1.22, -0.65], ["O", -1.86, 0.65, -1.22], ["O", -0.27, -2.41, -0.4], ["O", 0.27, 0.4, 2.4], ["O", 0.27, -0.38, -2.44], ["O", -0.27, 2.44, 0.38], ["Al", 2.96, 0.01, -0.01], ["Al", -2.96, 0.01, -0.01], ["Al", 1.49, -2.96, -0.02], ["Al", -1.49, 0.02, 2.96], ["Al", 1.49, 2.99, -0.01], ["Al", -1.49, 0.01, -2.99], ["Y", 1.48, -1.47, 2.94], ["Y", -1.48, -2.94, 1.47]]}}}, "notes": {"on all the methods": ["Charges from +1 to −3 were calculated, in a supercell of 80 atoms whose images lie 10.4 Å apart. There, at one mean-value k-point, away from Γ, VASP relaxed 40 defect structures with PBEsol, and then, with r²SCAN, the best at each charge that the defect held. A relaxation stops, often at its first step in the second functional, once it is predicted to gain under 4 meV more in the first or 8 meV in the second (16 after its first step), and that gain is counted. One that runs out of steps may have up to 50 meV left. The size correction (after Kumagai and Oba) uses a static permittivity of 11.2. Of the structures in PBEsol, 12 began from random distortions, at charges of +1, 0 and −1. Where PBEsol left other forms near the best there, the lowest few were relaxed in r²SCAN too. Last, two in PBEsol began from the best structure of a nearby charge. That stage, with its finds carried to nearby charges, lowered the first supercell's own state by 0.05 eV at +1.", "Only the nearest neighbours are listed, so longer bonds may be left out.", "Every value leaves out spin–orbit coupling, which in r²SCAN hardly changes the host's gap.", "The host was relaxed with its symmetry kept. On a coarser k-mesh that both codes took, VASP's gap with the supercell's PAW files differs from our DFT code's in HSE06 by +0.012 eV (+0.2%).", "DD-RSH-CAM's share of exact exchange comes from the electronic permittivity in r²SCAN, and wasn't made self-consistent. Fitted to the screening in the random-phase approximation on r²SCAN's bands, its inverse range is 1.45 Å⁻¹.", "The search can still miss a lower structure. In 91 settled defects of a random sample, twelve further random starting structures at each charge that they held lowered the least energy at some Fermi level by over 0.1 eV in 11, in r²SCAN's first supercell. The median of those falls was 0.4 eV (17% of the gap), and the largest 1.9 eV. Counting unstable charges too, 27 of 424 states fell by over 0.1 eV. This record's values include no such further random structures.", "At a charge of +1, the stage with random starts replaced the search's earlier state, for a gain of under 0.5 eV. That earlier state didn't go on to any larger supercell or hybrid, where it could be the lower. ", "To scale any error here, 0.1 eV is 1.6% of this crystal's gap in HSE06. The tests and other runs of ours that the methods' notes cite mostly used earlier builds of the programs."], "on r²SCAN": ["Aligned by the mean electrostatic potential, HSE06's valence-band top lies 0.83 eV below r²SCAN's, and its conduction-band bottom 0.31 eV above r²SCAN's, whose gap is 5.12 eV with the supercell's settings. Unless it is said below, a deep level stays put while those edges move, so its depth changes by that edge's shift.", "With r²SCAN, VASP also relaxed the states that are stable or nearly so in a larger supercell, of 160 atoms whose images lie 12.0 Å apart, and corrected them likewise. That changed their energies by −0.04 eV at +1, −0.01 eV at 0 and 0.00 eV at −1. The results include those changes, while the structures and the relaxation that follows a capture are the first cell's. Any other charge takes the change of the nearest one that was repeated. Counting from the valence-band top, the first cell alone gave (+1/0) at 3.27 eV; (0/−1) at 5.00 eV.", "At a charge of +1, it has 6 O at 2.08 to 2.11 Å, where Y had 8 O at 2.31 to 2.44 Å (of which 2 O are now 2.76 Å away), and lies 0.3 Å off the site. At a charge of 0, with one unpaired electron and 95% of the atoms' spin on one Ti, it has 8 O at 2.18 to 2.41 Å, where Y had 8 O at 2.31 to 2.44 Å. At a charge of −1, with two unpaired electrons and 96% of the atoms' spin on one Ti, it has 8 O at 2.30 to 2.49 Å, where Y had 8 O at 2.31 to 2.44 Å.", "At a charge of 0 the defect can capture a hole from the valence-band top, which frees 3.30 eV. The atoms then move, by 2.8 amu^½ Å in mass-weighted distance, and give 0.92 eV to phonons, so the emission peaks at 2.38 eV. Of that relaxation, 0.41 eV is the correction for the cell's size, mostly for the ions' polarisation beyond it. The motion and its forces are only those within the cell. By the forces that set off that motion, the phonons' mean energy is 67 meV, and so the Huang–Rhys factor is 14. That makes the band 0.58 eV wide at half its height in the cold, and 0.63 eV at 300 K. The two states' parabolas cross 1.5 eV up, which is the classical barrier to capture without light. Any error in HSE06's gap passes into these energies. Stiff modes rule the phonons' mean energy, so the Huang–Rhys factor is a lower bound. This isn't the light of a transition within Ti's own d or f shells, which wasn't calculated. The hole is taken from its band's edge, though by this method it first traps itself in this crystal, by 0.66 eV, which would lower the zero-phonon line by as much. In our tests of an earlier version of this method in GaN, emission peaks were 0.15 to 0.9 eV too low, or 4 to 26% of its gap.", "Where Ti has a partly filled d or f shell, its levels are less sure, since r²SCAN misplaces such a shell.", "O₂ is taken as no richer than at 1000 K and 1 bar, and all else is at 0 K. With the Fermi level less than 2.43 eV above the valence-band top, or less than 0.37 eV below the conduction-band bottom, its energy is below zero, so it would form until it had pushed the Fermi level back.", "HSE06 often makes so wide a gap too narrow, by a few tenths of an eV or, in the widest, by over 2 eV, so levels may lie further from one edge or both than is given, and one just inside the true gap may be missed. The edges' error also passes into the formation energies of charged states, and of those with a shallow or localised carrier.", "The chemical potentials rest on energies at 0 K in r²SCAN, by our DFT code, of the elements, the host and any competing phases, each relaxed within its symmetry and searched for lower magnetic states in small cells. Those phases were picked from lists of known and predicted crystals by earlier calculations and learned potentials' estimates, so one may have been missed. Unmeasured cells that seem to be only the host with a little of the guest weren't counted.", "The formation energy depends only on the difference between the two chemical potentials, and other pairs may give the same."], "on HSE06": ["Our DFT code then relaxed the perfect cell and three of the defect's structures in HSE06, on the same lattice. The perfect cell's atoms moved by up to 0.01 Å, which gained 0.02 eV, and the defect's structures were given the same moves beforehand. The valence-band top and the gap of 6.28 eV are HSE06's by our DFT code for the crystal's own cell, whose atoms were relaxed likewise, but on a k-mesh and with its symmetry kept. That widened the gap by 0.03 eV.", "At each structure's end our DFT code searched for a lower electronic state, with the net spin free. The atoms were held in that search, so it can miss a state that is lower only once they have moved. For the states that count it found none more than 0.03 eV lower.", "With r²SCAN, VASP also relaxed the states that are stable or nearly so in a larger supercell, of 160 atoms whose images lie 12.0 Å apart, and corrected them likewise. That changed their energies by −0.04 eV at +1, −0.01 eV at 0 and 0.00 eV at −1. HSE06 wasn't run in that cell, and its energies at those charges are given the same changes. Any other charge takes the change of the nearest one that was repeated.", "Counting from the valence-band top, the study from r²SCAN's energies, in HSE06's gap of 6.25 eV on r²SCAN's structure, has (+1/0) at 3.30 eV; (0/−1) at 5.01 eV.", "At a charge of +1, it has 6 O at 2.02 to 2.10 Å, where Y had 8 O at 2.30 to 2.44 Å (of which 2 O are now 2.88 Å away), and lies 0.4 Å off the site. At a charge of 0, with one unpaired electron and 92% of the atoms' spin on one Ti, it has 8 O at 2.17 to 2.42 Å, where Y had 8 O at 2.30 to 2.44 Å. At a charge of −1, with two unpaired electrons and 85% of the atoms' spin on one Ti, it has 8 O at 2.30 to 2.49 Å, where Y had 8 O at 2.30 to 2.44 Å.", "The defect's own relaxation in HSE06 gained 0.05 eV at +1, 0.00 eV at 0 and 0.01 eV at −1.", "Of that relaxation, 0.43 eV is the correction for the cell's size, mostly for the ions' polarisation beyond it. The motion and its forces are only those within the cell. By the forces that set off that motion, the phonons' mean energy is 74 meV, and so the Huang–Rhys factor is 16. That makes the band 0.71 eV wide at half its height in the cold, and 0.75 eV at 300 K. The two states' parabolas cross 0.93 eV up, which is the classical barrier to capture without light. Any error in HSE06's gap passes into these energies. Stiff modes rule the phonons' mean energy, so the Huang–Rhys factor is a lower bound. This isn't the light of a transition within Ti's own d or f shells, which wasn't calculated. This hybrid's light, as it's calculated here, wasn't checked against measurement.", "Where Ti has a partly filled d or f shell, its levels are less sure, since its starting structures and spins come from semilocal functionals, and a hybrid too can misplace such a shell.", "HSE06 often makes so wide a gap too narrow, by a few tenths of an eV or, in the widest, by over 2 eV, so levels may lie further from one edge or both than is given, and one just inside the true gap may be missed."], "on DD-RSH-CAM": ["Our DFT code then relaxed the perfect cell and three of the defect's structures in DD-RSH-CAM, on the same lattice. The perfect cell's atoms moved by up to 0.02 Å, which gained 0.08 eV, and the defect's structures were given the same moves beforehand. The valence-band top and the gap of 8.08 eV are DD-RSH-CAM's by our DFT code for the crystal's own cell, whose atoms were relaxed likewise, but on a k-mesh and with its symmetry kept. That widened the gap by 0.01 eV. DD-RSH-CAM's share of exact exchange falls from 100% at short range to 29% at long range, which is the inverse of the crystal's electronic permittivity, and is half way between at 0.3 Å.", "At each structure's end our DFT code searched for a lower electronic state, with the net spin free. The atoms were held in that search, so it can miss a state that is lower only once they have moved. For the states that count it found none more than 0.03 eV lower.", "With r²SCAN, VASP also relaxed the states that are stable or nearly so in a larger supercell, of 160 atoms whose images lie 12.0 Å apart, and corrected them likewise. That changed their energies by −0.04 eV at +1, −0.01 eV at 0 and 0.00 eV at −1. DD-RSH-CAM wasn't run in that cell, and its energies at those charges are given the same changes. Any other charge takes the change of the nearest one that was repeated.", "Counting from the valence-band top, the study from r²SCAN's energies, in HSE06's gap of 6.3 eV, has (+1/0) at 3.30 eV; (0/−1) at 5.01 eV. That puts (+1/0) 2.95 eV and (0/−1) 1.25 eV below HSE06's conduction-band bottom.", "At a charge of +1, it has 6 O at 1.96 to 2.10 Å, where Y had 8 O at 2.30 to 2.46 Å (of which 2 O are now 3.06 Å away), and lies 0.5 Å off the site. At a charge of 0, with one unpaired electron and 92% of the atoms' spin on one Ti, it has 8 O at 2.16 to 2.44 Å, where Y had 8 O at 2.30 to 2.46 Å. At a charge of −1, with two unpaired electrons and 87% of the atoms' spin on one Ti, it has 8 O at 2.30 to 2.51 Å, where Y had 8 O at 2.30 to 2.46 Å.", "The defect's own relaxation in DD-RSH-CAM gained 0.16 eV at +1, 0.01 eV at 0 and 0.02 eV at −1.", "At a charge of +1 the defect can capture an electron from the conduction-band bottom, which frees 4.32 eV. The atoms then move, by 4.4 amu^½ Å in mass-weighted distance, and give 1.37 eV to phonons, so the emission peaks at 2.95 eV. Of that relaxation, 0.44 eV is the correction for the cell's size, mostly for the ions' polarisation beyond it. The motion and its forces are only those within the cell. By the forces that set off that motion, the phonons' mean energy is 78 meV. That makes the band 0.77 eV wide at half its height in the cold, and 0.81 eV at 300 K. The two states' parabolas cross 1.6 eV up, which is the classical barrier to capture without light. Any error in DD-RSH-CAM's gap passes into these energies. Stiff modes rule the phonons' mean energy, and far softer ones the atoms' motion, so that Huang–Rhys factor can't be trusted. This isn't the light of a transition within Ti's own d or f shells, which wasn't calculated. This hybrid's light, as it's calculated here, wasn't checked against measurement.", "Where Ti has a partly filled d or f shell, its levels are less sure, since its starting structures and spins come from semilocal functionals, and a hybrid too can misplace such a shell.", "In our tests on oxides of Zn, Cd or main-group metals, DD-RSH-CAM's gap was usually wider than the measured one, in nine of them by 0.7 eV on average. So this gap may be too wide, and levels may lie nearer one edge or both than is given."]}, "run_times": ["HSE06 single point, with a search for lower states, in our DFT code, 2 runs (80 atoms): 205 to 389 s each on 8 vCPUs (AMD EPYC).", "HSE06 relaxation, with a search for lower states, in our DFT code, 4 runs (80 atoms): 130 to 1,845 s each on 8 vCPUs (AMD EPYC, Intel Xeon).", "HSE06 band edges of the host in our DFT code (80 atoms): 66 s on 16 vCPUs (AMD EPYC).", "HSE06 relaxation of the host's own cell in our DFT code (80 atoms): 94 s on 8 vCPUs (AMD EPYC).", "HSE06 band edges of the host in our DFT code (80 atoms): 434 s on 8 vCPUs (Intel Xeon).", "DD-RSH-CAM single point, with a search for lower states, in our DFT code, 2 runs (80 atoms): 325 to 1,792 s each on 8 vCPUs (AMD EPYC, Intel Xeon).", "DD-RSH-CAM relaxation, with a search for lower states, in our DFT code, 4 runs (80 atoms): 237 to 4,463 s each on 8 vCPUs (AMD EPYC, Intel Xeon).", "DD-RSH-CAM band edges of the host in our DFT code (80 atoms): 80 s on 16 vCPUs (AMD EPYC).", "DD-RSH-CAM relaxation of the host's own cell in our DFT code (80 atoms): 570 s on 8 vCPUs (Intel Xeon).", "DD-RSH-CAM band edges of the host in our DFT code (80 atoms): 540 s on 8 vCPUs (Intel Xeon).", "HSE06 single point of a reference in our DFT code, 2 runs (2 atoms): 32 to 37 s each on 8 vCPUs (AMD EPYC).", "r²SCAN single point, with a search for lower states, in our DFT code, 4 runs (80 atoms): 34 to 138 s each on 8 vCPUs (AMD EPYC, Intel Xeon).", "r²SCAN single point of a reference in our DFT code, 2 runs (2 atoms): 6 to 11 s each on 8 vCPUs (AMD EPYC, Intel Xeon).", "G₀W₀ of the host in our DFT code (80 atoms): 156 s on 16 vCPUs (Intel Xeon).", "G₀W₀ of a doped supercell in our DFT code (80 atoms): 48 s on 16 vCPUs (AMD EPYC)."]}